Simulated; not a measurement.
{"formula": "Cs2Ni(NO3)4", "space_group": "P-1", "property": "surface energy and band edges", "of": {"face": "(0 0 1)", "termination": "CsO, with O at 0.27 Å beneath it as cut"}, "method": {"name": "r²SCAN+U (U = 2.4 eV on Ni) on a slab, with HSE06 for the band edges that are marked so", "program": "dft", "known_error": "Magnets with a gap are untested, and on ten faces of other crystals ionisation energies were on average 0.8 eV too low in r²SCAN and 0.4 eV off in HSE06, and up to 1.7 and 1.1 too low. No slab in those tests had a U."}, "notes": ["The slab was started in the crystal's magnetic order, and no other was tried at the face.", "The band edges are the crystal's own, and leave out the face's states in the gap.", "The moments are sizes, for each element's outermost atoms, however deep those lie. Each is within a sphere whose radius is about 0.4 of its atom's shortest bond, so a change in that bond at the face changes the value by that alone.", "The cut breaks 13.0 Cs–O (3.20 to 3.25 Å) bonds per nm², for the two new faces together.", "With a U, the d or f electrons at a face may have several states, and no other was sought.", "The slab is bare and stoichiometric. A learned potential (PET-OMat) chose its cut and starting positions, from which r²SCAN+U relaxed it, with its middle held. A reconstruction may have been missed.", "The remaining notes are on the crystal's structure and ground state.", "In our tests on oxides of divalent Mn or Ni, the gap in r²SCAN with a U was mostly too narrow, by up to 1.8 eV.", "r²SCAN+U can choose the wrong magnetic order, or give one to a crystal that really has none."], "caution": "Some of these results are doubtful; see the notes after them.", "values": {"surface_energy_J_per_m2": 0.14, "ionisation_energy_eV": 5.89, "electron_affinity_eV": 2.36, "ionisation_energy_hse06_eV": 6.85, "electron_affinity_hse06_eV": 1.86, "gap_at_face_eV": 3.37, "filled_surface_states_above_valence_top_eV": 0.16, "tensile_surface_stress_averaged_over_directions_N_per_m": 0.1, "outer_atoms_move_out_from_slab_middle_A": {"Cs": -0.16, "O": -0.07}, "moment_within_spheres_of_topmost_atoms_μB": {"Ni": 1.68}, "their_moment_within_spheres_in_the_crystal_μB": {"Ni": 1.68}}, "structure": {"cell": {"a": 6.262, "b": 7.762, "c": 13.317, "alpha": 88.46, "beta": 78.64, "gamma": 72.3}, "sites": [["Cs", "2i", 0.159, 0.2208, 0.0966], ["Cs", "2i", 0.3502, 0.2973, 0.4208], ["Ni", "2i", 0.4392, 0.7645, 0.2356], ["N", "2i", 0.0053, 0.8731, 0.3766], ["N", "2i", 0.242, 0.4661, 0.7052], ["N", "2i", 0.3068, 0.6525, 0.0935], ["N", "2i", 0.3157, 0.9609, 0.8102], ["O", "2i", 0.0708, 0.7129, 0.4007], ["O", "2i", 0.0946, 0.5854, 0.6749], ["O", "2i", 0.129, 0.9302, 0.3024], ["O", "2i", 0.1755, 0.0188, 0.5785], ["O", "2i", 0.1809, 0.0669, 0.878], ["O", "2i", 0.2295, 0.4242, 0.7982], ["O", "2i", 0.2452, 0.5998, 0.0221], ["O", "2i", 0.3088, 0.8061, 0.7962], ["O", "2i", 0.3052, 0.5753, 0.1784], ["O", "2i", 0.3803, 0.7904, 0.0871], ["O", "2i", 0.4256, 0.3752, 0.6442], ["O", "2i", 0.476, 0.0086, 0.7505]], "relaxed_in": "r²SCAN+U (U = 2.4 eV on Ni)", "starting_structure": "a calculated one from the Materials Project", "slab": {"atoms": 76, "thickness_A": 26.1, "surface_cell": {"a": 6.26, "b": 7.76, "gamma": 72.3}}}, "ground_state": {"method": "r²SCAN+U", "program": "dft", "energy_above_hull_meV_per_atom": 0, "magnetic_order": "ferromagnetic", "kind_of_order_is_decided_in_this_method": false}, "notes_on_the_results": {"notes": ["The face is weakly bound and r²SCAN+U lacks long-range dispersion forces, so its surface energy may be too low.", "Another cut of this face gives 0.12 J/m².", "The remaining notes are on the crystal's structure and ground state.", "The magnetic order is undecided, since the lowest states are too close to rank with confidence."]}, "run_times": {"this_property": ["The learned potential PET-OMat, first guess at the structure, which DFT may not use (38 atoms): 21 s on 4 vCPUs (AMD EPYC).", "The learned potential PET-OMat, screening and relaxations of candidate slabs, 5 runs: from 3.3 min (at most 96 atoms, 1 face) to 20 min (at most 200 atoms, 9 faces) on 16 vCPUs (AMD EPYC), summing to 44 min.", "r²SCAN+U relaxation in a fixed cell, 10 runs (spin-polarised, cell with vacuum): from 38 s (38 atoms, 9 k-points, 5 steps) to 4.1 min (114 atoms, 6 k-points, 10 steps) on 16 vCPUs (AMD EPYC), summing to 22 min.", "r²SCAN+U single point, 18 runs (spin-polarised): from 15 s (38 atoms, 4 k-points, cell with vacuum) to 2.5 min (114 atoms, 8 k-points, cell with vacuum) on 16 vCPUs, summing to 17 min.", "r²SCAN+U single point with band energies, 7 runs (spin-polarised): from 14 s (38 atoms, 12 k-points, bands at 1 k-point) to 4.6 min (114 atoms, 8 k-points, bands at 17 k-points, cell with vacuum) on 16 vCPUs, summing to 18 min.", "HSE06 single point with band energies (38 atoms, 12 k-points, bands at 1 k-point, spin-polarised): 37 s on 32 vCPUs (Intel Xeon).", "HSE06 single point, 5 runs (spin-polarised, cell with vacuum): from 45 s (38 atoms, 4 k-points) to 3.8 min (76 atoms, 2 k-points) on 16 vCPUs, summing to 9.8 min.", "Together these used 30 vCPU-hours.", "These runs were for 5 cuts of its faces together."]}}